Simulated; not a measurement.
{"property": "core-level binding energies and their shifts (XPS)", "surface": "bare Pt(111)", "species": "SiH3(NSi2H6) (trisilylamine), after a reaction on the surface. It is split into H3NSi3 (bonded to the surface's Pt) and 6 × H (bonded to the surface's Pt). Within the adsorbate 6 Si–H bonds opened.", "structure_from": "r²SCAN+rVV10 in our DFT code relaxed it, after a search with a learned potential. That search was for the whole adsorbate and met this product on the way, so other products may lie lower, and the barrier to it wasn't calculated. In that functional it lies at -7.60 eV from the clean slab and the free adsorbate.", "series": ["Core levels of the products of the adsorption of the monoaminosilanes on bare Pt(111), changing the amino group", "Core levels of the products of the adsorption of SiH3(NSi2H6) on the close-packed faces of bare metals, changing the metal"], "slab": "The slab was cut from the bulk crystal, with 4 atomic layers. The lowest 2 are held at the bulk's places. Here its cell has 64 Pt, 3 Si, 9 H and N in all, on 1.07 nm², which makes 0.94 of the added species per nm².", "definition": "A binding energy is the energy that takes one electron out of that atom's core shell, with the other electrons relaxed and the nuclei held, as in the main line of an X-ray photoelectron spectrum (XPS). It counts from the Fermi level. For a shift from a gas, the clean face's work function is added. A shift is this line less the other, so that a positive one is a higher binding energy. Its initial-state part is the change in the depth of the shell's Kohn–Sham level without a hole, and its final-state part is the rest, which is negative where the hole is better screened. Satellites, multiplets and vibrations are left out.", "method": "Plane-wave PAW DFT in VASP 6.6.1, in r²SCAN, RPBE and PBEsol, all on that one structure, with a cutoff of 450 eV, real-space projectors, Gaussian smearing of 0.15 eV, a Γ-centred 3×3 mesh, and the Coulomb kernel cut off across the vacuum. The PAW files are Pt, Si_GW, H and N_GW. Each energy is the difference of two self-consistent total energies, with and without the hole (ΔSCF). The hole is spherical and has no spin, and the rest of the core is frozen. The runs have no spin. The electron goes to the Fermi level. Our own classical correction, for a charge and its mirror image with the calculated dipole, takes out the repulsion of the hole's periodic images. Charges are Bader's, from critic2, and count the hole's own. They're only a rough guide to a shift, since a hole makes its atom's basin swell, and the border between two atoms of one element moves easily. So a species' gain of Bader electrons overstates what the hole draws from the slab, most of all where its atom is bonded to the surface. A bond here is a distance within about 0.4 Å of the sum of two covalent radii. For H that is 0.3 Å, so a line's fragment may be named without an H that bridges to the surface.", "scale": "The calculation gives only differences, so each functional is made to match one measured line of each element, which no shift depends on: Si 2p3/2 at 107.1 eV in SiH4 gas (our estimate from the 107.3 eV that Ozaki et al., 2016 give for Si 2p, which we take for the doublet's centre); N 1s at 405.52 eV in NH3 gas (as given by Jana and Herbert, 2023); Pt 4f7/2 at 71.07 eV from the Fermi level in platinum (as given by NIST Technical Note 1289).", "known_errors": "Our lab check was on faces of metals, clean and with atoms or small molecules. r²SCAN missed 19 measured shifts of the substrate's own top atoms by 0.07 eV on average, or 20% of their mean size (RPBE by 0.06 eV and PBEsol by 0.06 eV), and by 0.1 at most, and had the right sign in 15 of the 15 of 0.2 eV or more. It missed 34 binding energies by 0.20 eV on average, or 0.05% (RPBE by 0.26 eV and PBEsol by 0.27 eV), and by 0.7 at most. In a change of those from one species or surface to another it missed by 0.29 eV, or 23% of the changes' mean size. That met our own marks. It had no case like this one, with such a species on this sort of substrate, so these values' errors may be larger. On the molecules by which we chose the PAW files, r²SCAN's shifts differed on average from those of all-electron PySCF, whose whole core relaxes, by 0.18 eV for Si (7%; 6 molecules; 0.11 eV in the final-state part alone), 0.04 eV for N (1%; 8 molecules; 0.02 eV in the final-state part alone) and 0.03 eV for Pt (2%; 3 molecules; 0.05 eV in the final-state part alone). In tests on Al, Cu or Ru, a line moved by 0.02 eV on average and 0.07 at most with the holes twice as far apart, at the same coverage (6 holes, in PBEsol); by 0.01 eV on average and 0.02 at most with a finer k-mesh (6 holes, in PBEsol); by 0.04 eV on average and 0.14 at most with a cutoff of 600 eV and exact projectors (6 holes, in r²SCAN). At the top of a tall species the holes' distance moved one by 0.11 eV. No thicker slab of a metal was tested. No shift of a surface species from a free molecule was checked against measurements, and such a one also has the error of the face's vacuum level. The lines are for this coverage, and include the field of the species in the other cells. In three PBEsol tests outside metals, a quarter of the coverage moved a line by 0.14 to 0.37 eV, or 14 to 27% of the species' change to the vacuum level. A line also depends on its structure: bonds 0.02 Å shorter moved one molecule's Hf 4f by 0.22 eV.", "substrate": {"about": "Its own lines are of a hole in a supercell of 64 atoms of the bulk crystal, at the slab's calculated lattice. The scales' crystals have lattices of their own, so even a pure metal's line can differ a little from the one that sets its scale.", "binding_energy_eV": {"Pt 4f7/2": {"r²SCAN": 71.06, "RPBE": 71.06, "PBEsol": 71.06}}, "clean_face's_work_function_eV": {"r²SCAN": 5.79, "RPBE": 5.53, "PBEsol": 5.84}, "work_function_with_the_species_in_r²SCAN_eV": 4.81}, "lines": [{"line": "Si 2p3/2", "atom": "Si1", "which_is": "Si in H3NSi3, bonded to H and N, and to 3 Pt of the surface", "atoms_like_it_with_itself": 3, "bond_lengths_ang": {"H": [1.48], "N": [1.8], "surface Pt": [2.3, 2.3, 2.7]}, "height_over_the_clean_face's_outermost_heavy_atom_ang": 1.9, "binding_energy_eV": {"r²SCAN": 100.15, "RPBE": 100.16, "PBEsol": 100.2}, "shifts": [{"from": "free SiH3(NSi2H6)'s Si bonded to 3 H and N", "eV": {"r²SCAN": -1.22, "RPBE": -1.39, "PBEsol": -1.07}, "initial-state_part_in_r²SCAN_eV": 2.09, "final-state_part_in_r²SCAN_eV": -3.31}], "in_r²SCAN": {"bader_charge_without_and_with_the_hole_e": [2.4, 1.28], "species'_gain_of_bader_electrons_with_the_hole": 1.74, "correction_for_the_hole's_images_already_included_eV": 0.0}}, {"line": "N 1s", "atom": "N2", "which_is": "N in H3NSi3, bonded to 3 Si, and to Pt of the surface", "atoms_like_it_with_itself": 1, "bond_lengths_ang": {"Si": [1.8, 1.8, 1.8], "surface Pt": [2.37]}, "height_over_the_clean_face's_outermost_heavy_atom_ang": 2.2, "binding_energy_eV": {"r²SCAN": 397.0, "RPBE": 397.04, "PBEsol": 397.22}, "shifts": [{"from": "free SiH3(NSi2H6)'s N bonded to 3 Si", "eV": {"r²SCAN": -1.08, "RPBE": -1.22, "PBEsol": -0.96}, "initial-state_part_in_r²SCAN_eV": 2.28, "final-state_part_in_r²SCAN_eV": -3.36}], "in_r²SCAN": {"bader_charge_without_and_with_the_hole_e": [-2.13, -1.73], "species'_gain_of_bader_electrons_with_the_hole": 0.92, "correction_for_the_hole's_images_already_included_eV": 0.0}}, {"line": "Pt 4f7/2", "atom": "Pt3", "which_is": "surface Pt bonded to 9 Pt, and to N and 3 Si of the species", "atoms_like_it_with_itself": 1, "bond_lengths_ang": {"Pt": "2.70 to 2.83", "species N": [2.37], "species Si": [2.7, 2.7, 2.7]}, "height_over_the_clean_face's_outermost_heavy_atom_ang": -0.1, "binding_energy_eV": {"r²SCAN": 71.35, "RPBE": 71.31, "PBEsol": 71.29}, "shifts": [{"from": "the substrate's own line", "eV": {"r²SCAN": 0.29, "RPBE": 0.25, "PBEsol": 0.23}, "initial-state_part_in_r²SCAN_eV": 0.15, "final-state_part_in_r²SCAN_eV": 0.14}], "in_r²SCAN": {"bader_charge_without_and_with_the_hole_e": [-0.08, 0.01], "correction_for_the_hole's_images_already_included_eV": 0.0}}, {"line": "Pt 4f7/2", "atom": "Pt4", "which_is": "surface Pt bonded to 2 H and 9 Pt", "atoms_like_it_with_itself": 3, "bond_lengths_ang": {"H": [1.72, 1.72], "Pt": "2.75 to 2.91"}, "height_over_the_clean_face's_outermost_heavy_atom_ang": 0.1, "binding_energy_eV": {"r²SCAN": 71.36, "RPBE": 71.31, "PBEsol": 71.27}, "shifts": [{"from": "the substrate's own line", "eV": {"r²SCAN": 0.3, "RPBE": 0.25, "PBEsol": 0.21}, "initial-state_part_in_r²SCAN_eV": -0.05, "final-state_part_in_r²SCAN_eV": 0.35}], "in_r²SCAN": {"bader_charge_without_and_with_the_hole_e": [-0.04, 0.03], "correction_for_the_hole's_images_already_included_eV": 0.0}}, {"line": "Pt 4f7/2", "atom": "Pt5", "which_is": "surface Pt bonded to H and 9 Pt, and to Si of the species", "atoms_like_it_with_itself": 6, "bond_lengths_ang": {"H": [1.76], "Pt": "2.75 to 2.97", "species Si": [2.3]}, "height_over_the_clean_face's_outermost_heavy_atom_ang": 0.2, "binding_energy_eV": {"r²SCAN": 71.79, "RPBE": 71.7, "PBEsol": 71.65}, "shifts": [{"from": "the substrate's own line", "eV": {"r²SCAN": 0.73, "RPBE": 0.64, "PBEsol": 0.59}, "initial-state_part_in_r²SCAN_eV": 0.19, "final-state_part_in_r²SCAN_eV": 0.54}], "in_r²SCAN": {"bader_charge_without_and_with_the_hole_e": [-0.47, -0.34], "correction_for_the_hole's_images_already_included_eV": 0.0}}], "agreement_of_the_functionals": {"shifts_whose_sign_they_agree_on": 5, "shifts_whose_sign_they_disagree_on": 0, "their_mean_span": "0.18 eV, or 24% of the shifts' mean size"}, "clean_face's_top_atoms'_binding_energies_in_r²SCAN_eV": ["Pt bonded to 9 Pt, 0.0 Å deep: 70.72", "Pt bonded to 12 Pt, 2.3 Å deep: 71.01"], "structure": {"about": "In Å, with z along the outward normal. The atoms with lines are numbered, and the rest of the species and the slab's nearest atoms follow.", "cell_ang": [[11.102, 0.0, 0.0], [-5.551, 9.615, 0.0], [0.0, 0.0, 21.0]], "atoms": ["Si1 0.00 0.00 0.00", "N2 0.00 -1.77 0.32", "Pt3 0.00 -1.77 -2.04", "Pt4 5.55 -1.75 -1.79", "Pt5 1.43 0.65 -1.68", "Si -1.53 -2.66 0.00", "H -2.12 -2.99 1.32", "Si 1.53 -2.66 0.00", "H 0.00 0.68 1.32", "H 2.12 -2.99 1.32", "H 6.86 -1.76 -0.67", "H 4.24 -1.76 -0.67", "H 2.13 1.90 -0.67", "Pt -1.43 0.65 -1.68", "Pt 1.38 -4.21 -1.68", "Pt 2.81 -1.74 -1.68", "Pt -2.81 -1.74 -1.68", "Pt -1.38 -4.21 -1.68", "Pt -1.42 -0.95 -4.19", "Pt 0.00 -3.41 -4.19", "Pt 1.42 -0.95 -4.19", "Pt 2.79 3.03 -1.79", "Pt 4.19 0.65 -1.97", "Pt 6.91 0.65 -1.97", "Pt 4.20 -4.19 -1.96", "Pt 6.90 -4.19 -1.97", "Pt 0.00 3.08 -1.96", "Pt 4.16 -1.00 -4.16", "Pt 6.94 -1.00 -4.16", "Pt 5.55 -3.37 -4.21", "Pt 2.74 1.45 -4.16", "H 3.44 4.17 -0.67", "H -2.13 1.90 -0.67", "H 2.11 -5.45 -0.67"]}, "run_times": ["the ground state of a slab in VASP, in PBEsol and then RPBE and then r²SCAN (77 atoms): 3,313 s on 16 vCPUs (AMD EPYC).", "a core hole of a slab in VASP, in PBEsol and then RPBE and then r²SCAN, 5 runs (77 atoms): 1,306 to 2,039 s each on 16 vCPUs (Intel Xeon)."]}